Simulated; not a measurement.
{"formula": "C8H5NO8U", "space_group": "C2/c", "property": "band gap", "method": {"name": "HSE06, without phonons or spin–orbit coupling, but for the values that name the coupling", "program": "dft"}, "notes": ["The change that spin–orbit coupling makes to the gap is from HSE06 made self-consistent with it."], "values": {"band_gap_eV": 4.24, "gap_type": "direct", "valence_top_at": "Γ", "conduction_bottom_at": "Γ", "least_direct_gap_eV": 4.24, "band_gap_with_spin_orbit_eV": 4.04, "least_direct_gap_with_spin_orbit_eV": 4.04}, "structure": {"cell": {"a": 10.338, "b": 11.804, "c": 8.694, "beta": 106.49}, "sites": [["N", "4e", 0, 0.0277, 0.25], ["H", "4e", 0, 0.9405, 0.25], ["H", "8f", 0.2068, 0.0292, 0.3532], ["H", "8f", 0.215, 0.2432, 0.3531], ["U", "4e", 0, 0.6258, 0.25], ["C", "4e", 0, 0.2574, 0.25], ["C", "4e", 0, 0.3843, 0.25], ["C", "8f", 0.1183, 0.0817, 0.308], ["C", "8f", 0.1205, 0.1985, 0.3082], ["C", "8f", 0.2219, 0.1921, 0.9691], ["O", "8f", 0.0711, 0.3658, 0.5868], ["O", "8f", 0.1101, 0.4362, 0.2713], ["O", "8f", 0.1184, 0.192, 0.8509], ["O", "8f", 0.2171, 0.392, 0.9579]], "relaxed_in": "r²SCAN+rVV10", "starting_structure": "a measured one from the Crystallography Open Database"}, "ground_state": {"method": "r²SCAN+rVV10", "program": "dft", "energy_above_hull_meV_per_atom": 162, "band_gap_eV": 2.54, "band_gap_with_spin_orbit_eV": 2.26, "magnetic_order": "none"}, "notes_on_the_results": {"notes": ["A uranyl group also absorbs light from about 2.5 eV (Skrodzki et al., 2018, Sci. Rep. 8, 11629), by an excitation within the group, which a band gap leaves out.", "The remaining notes are on the crystal's structure and ground state.", "Its volume ends 6% smaller than in the measured structure from which it began. The calculation leaves out thermal and zero-point expansion."]}, "run_times": {"this_property": ["HSE06 single point with band energies, 2 runs (46 atoms): 88 s (8 k-points, bands at 1 k-point) and 3.9 min (18 k-points, bands at 4 k-points) on 16 vCPUs (AMD EPYC).", "HSE06+SOC single point with band energies (46 atoms, 8 k-points, bands at 1 k-point): 10 min on 32 vCPUs (AMD EPYC).", "Together these used 6.9 vCPU-hours."]}}